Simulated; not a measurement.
{"formula": "Ba2InAsS5", "space_group": "Cmc2_1", "property": "piezoelectric response", "method": {"name": "r²SCAN+rVV10, from the Berry phases and stresses of strained cells, the Born charges and the vibrations at Γ, at 0 K, with the response to a field in r²SCAN", "program": "dft", "known_error": "In our tests of r²SCAN on three crystals like wurtzite, d₃₃ was 2 to 20% from the measured one, and a soft crystal's coefficients, or those whose electrons' and atoms' parts largely cancel, can be much further off."}, "notes": ["The remaining notes are on the crystal's structure and ground state.", "The gap in r²SCAN+rVV10 is typically 20 to 30% too narrow, by our tests."], "values": {"largest_longitudinal_e_C_per_m2": null, "largest_longitudinal_d_pC_per_N": null, "largest_shear_d_pC_per_N": null, "size_of_hydrostatic_d_pC_per_N": null, "largest_longitudinal_g_mV_m_per_N": null, "largest_thickness_coupling_k2_percent": null, "largest_shear_thickness_coupling_k2_percent": null, "largest_clamped_film_e31f_C_per_m2": null, "largest_harvesting_figure_GPa": null, "e_C_per_m2": null, "d_pC_per_N": null}, "structure": {"cell": {"a": 4.073, "b": 18.028, "c": 12.615}, "sites": [["Ba", "4a", 0, 0.114, 0], ["Ba", "4a", 0, 0.1327, 0.3904], ["As", "4a", 0, 0.2243, 0.6716], ["In", "4a", 0, 0.4357, 0.2366], ["S", "4a", 0, 0.0431, 0.6294], ["S", "4a", 0, 0.2836, 0.0458], ["S", "4a", 0, 0.3082, 0.3194], ["S", "4a", 0, 0.3475, 0.6921], ["S", "4a", 0, 0.4974, 0.905]], "relaxed_in": "r²SCAN+rVV10", "starting_structure": "a guess, made by putting other elements into a known structure and scaling its cell"}, "ground_state": {"method": "r²SCAN+rVV10", "program": "dft", "energy_above_hull_meV_per_atom": 50, "magnetic_order": "none"}, "notes_on_the_results": {"notes": ["No reliable coefficients were found. A vibration at Γ is imaginary, at 151i cm⁻¹, so in r²SCAN+rVV10 the crystal would distort, unless zero-point motion or heat holds it. The response to a strain is given only at a minimum. That vibration's kinetic energy is 56% As and 44% S. Moving the atoms along the vibration at 151i cm⁻¹ would lower the space group to Cc."]}, "run_times": {"this_property": ["r²SCAN+rVV10 finite-difference Γ-point phonons with their ground state (18 atoms, 40 k-points): 6.2 min on 16 vCPUs (Intel Xeon).", "r²SCAN DFPT permittivity and Born charges with their ground state (18 atoms, 40 k-points, further k-points of its own for the field's response): 66 s on 16 vCPUs (Intel Xeon).", "Together these used 1.9 vCPU-hours."]}}